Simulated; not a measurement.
{"defect": "a dangling bond on C, backed by three Si", "passivant": "OH", "place": "1.1 Å into the 4H-SiC from interface 2, the C face, (000-1), of 4H-SiC under Al₂O₃", "stack": "Al₂O₃ on 4H-SiC(0001)", "series": ["one dangling bond's passivants (at H172, a dangling bond on C, backed by three Si) in a stack of Al₂O₃ on 4H-SiC(0001), by the passivant", "OH on the dangling bonds in a stack of Al₂O₃ on 4H-SiC(0001)"], "model": "The clean cell has 285 atoms and is 11.1 × 11.1 Å in the plane. It repeats 12 Å of 4H-SiC and 12 Å of amorphous Al₂O₃, with no vacuum. The cell is a periodic stack of 12 Å of 4H-SiC(0001), at its own r²SCAN lattice in the plane, and 12 Å of amorphous Al₂O₃, of about 3.1 g/cm³. The channel's two faces have 13 Si–O, 7 C–Al, 6 C–O, 2 C–H and 2 Si–H bonds. The film has just enough oxygen to close every shell. The learned potentials NEP89 and PET-MAD melted the film and cooled it over about 90 ps, with restraints that kept the faces' chosen bonds, the layers and a small dipole, and kept it from crystallising. It was chosen from several such quenches for a clean gap and a weak field in the channel, in r²SCAN. r²SCAN made and undid 12 defects in it, to let it settle, and relaxed its atoms and its period. A real interface has many local structures, and this is only one model. The disorder of so small a cell leaves a built-in field of about 0.9 V/nm in the film, in HSE06, which shifts its levels with depth.", "method": "Plane-wave PAW DFT in our DFT code, with waves that fade out about a cutoff of 510 eV and end at 561, the one k-point (¼, ¼, ¼) and 0.01 eV of Gaussian smearing. The meta-GGA r²SCAN and the screened hybrid HSE06 each relaxed all the atoms, at a fixed lattice. The learned potential PET-MAD, which knows no charge, relaxed 12 starts of the bare defect and 102 with the passivant, and proposed their forms. Rough neutral single points, and then the relaxed states' orbitals, suggested which charges could be stable with the Fermi level between about -1.6 and 3.2 eV on HSE06's scale below. No charge past ±4 was tried, nor past ±2 in a cell that differs from the clean one only by an O atom or an added H. r²SCAN relaxed the likeliest forms, and any that were built by rule, with the charge +1, 0 or −1 when bare and +2, +1 or 0 with the passivant. In each charge that the passivated one held, it also relaxed any new form among the lowest two that another learned potential found from those forms and 32 or more distortions. For the passivated defect that search had two rounds, whose starts and forms are counted together, repeats included. The second had more and other distortions, and handed up to twice as many forms to r²SCAN. HSE06 relaxed the lowest of them, and further starts. Each charge's lowest state was then solved again with a free spin and a search for lower electronic states. A charge counts only if it stays at the defect, and its periodic images are removed by this study's own solution of Komsa and Pasquarello's model for layered dielectrics. The single points are only of the charges that HSE06 holds. So small a cell can't show a shallow level. A layer's band edges are calculated apart, in the same functional on a k-mesh, and lined up by the potential at its inner atoms. They are the bulk material's, and lack a thin layer's confinement, though a monolayer's are those of the lone sheet. A crystal's have r²SCAN's shift from spin–orbit coupling, which nothing else has, and a glass's lie in the tails of its bands. No energy has vibrations or temperature.", "known_errors": "Against 10 measured activation energies of H₂'s reaction with dangling bonds and of the H's loss, with zero-point terms, HSE06 was 0.35 eV off on average (16% of their size). That missed our marks, but beat predicting no change between like cases. The others' mean misses were: HISS 0.36 eV (17%), r²SCAN 0.39 eV (18%). At the Si and Ge of a channel, its barriers counted from H₂ in the gas were on average 0.33 eV too low (21%), and its energies to free an H atom 0.48 eV too high (18%). Some of the measured barriers count from H₂ dissolved in the oxide, which could move that first error by 0.1 eV (6%) either way. Those are all in Si, SiGe, SiC or SiO₂, and no other material's, passivant's or step's energy was checked. r²SCAN's anharmonic X–H stretches were on average 2.6% from 12 measured ones, some of them on free surfaces. That failed our check, as it did no better between like cases than predicting no change. Against 10 measured levels of dangling bonds at Si and SiC under SiO₂, HSE06 was 0.58 eV off on average (28% of the gap). That failed our check, as it did no better between like cases than predicting no change. On Si its +1/0 levels were on average 0.31 eV too low (28%), and its 0/−1 levels 0.13 eV too high (12%). On SiC those of a C adatom over a second-layer C, which may not be the measured centre, were 2.01 eV too high (62%). On the hollow site, which was tried afterwards, its +1/0 level was 0.43 eV too low (13%), and its 0/−1 level 0.92 eV too high (28%). Against 46 measured levels of main-group defects in bulk crystals, placed in the middle of such stacks' channels, HSE06 gave a value for 43, and was 0.13 eV off on average (7% of the gap). That missed our marks, but beat predicting no change between like cases. Against 24 measured levels of transition metals placed likewise, HSE06 was 0.18 eV off on average (13% of the gap). That passed our check. Against 9 measured levels in insulators, which are less surely assigned, HSE06 gave a value for 7, and was 0.54 eV off on average (8% of the insulator's calculated gap), mostly too low. That missed our marks, but beat predicting no change between like cases. Against 36 measured valence offsets at insulators, HSE06 was 0.73 eV off on average (36% of their size), mostly too low. That missed our marks, but beat predicting no change between like cases. HSE06's isotropic hyperfine couplings were a median of 22% from 9 measured ones. That missed our marks, but beat predicting no change between like cases. This stack's HSE06 barrier for holes from 4H-SiC into amorphous Al₂O₃, at its (0001) face, is 0.25 eV (14%) under one laboratory's measurement. This stack's HSE06 barrier for electrons from 4H-SiC into amorphous Al₂O₃, at its (0001) face, is 0.89 eV (57%) under one laboratory's measurement. A 4×4 k-mesh moved r²SCAN's formation energies of seven defects by up to 0.03 eV (about 1%) in a stack on Si that is 12 Å wide, and a Si vacancy's by 0.18 eV (about 5%) in one of 11 Å. The search for forms had one round unless the method says two, and it can miss a lower one, above all in a glass. After one round, a harder search put some charge over 0.1 eV lower in r²SCAN in 18 of 70 random defects, by 0.55 eV on average (19% of those formation energies) and up to 1.3. After two, a third round did so in 8 of 50 others, by 0.47 eV on average (23% of those formation energies) and up to 1.0. A state with fewer than two unpaired electrons had our DFT code's light search for lower electronic states, and its standard one lowered none of 180 such states. In 139 defects, VASP's r²SCAN levels on the same structures differed by 0.02 eV on average (0.8% of the first layer's HSE06 gap). In 73 cases drawn at random, a wider search from another seed found a passivated form over 0.1 eV lower in r²SCAN for 21, by up to 3.44 eV (74% of its binding energy). In 69 cases, VASP's r²SCAN binding energy on the same structures differed by 0.03 eV on average (0.5%).", "notes": ["The stack was built round an H atom at this site, so a larger passivant may have less room than one that was there as the insulator grew.", "In each charge the search preferred forms in which the passivant stays as a cap on that atom. One with other bonds can be lower.", "In HSE06 the passivant isn't only a cap, as it also bonds to other atoms: in charge +2, +1 and 0, Al261. Such a charge's energies aren't those of one bond.", "In HSE06's charge +2 the group has come apart, as H287 has left it.", "In HSE06's charge +1 the group has come apart, as H287 has left it.", "Where a charge has rebonded, that goes into its binding and reaction energies too.", "In HSE06 the conduction band of amorphous Al₂O₃ reaches into the gap of 4H-SiC, to 2.97 eV, so a level or a Fermi level over that lies in that band.", "At a level outside the gap of 4H-SiC, one of the two charges would in time give its carrier to those bands. It stays at the defect here, since this thin cell's gap is wider or its own atoms hold it.", "With the passivant: In HSE06's charge +2 and +1 every held start rebonded, so that the defect left the site at which it was made, or spread into the glass. A level to a charge that stayed includes that rearrangement, which needn't be undone when the carrier returns.", "With the passivant: The defect may have further levels in its own layer's wider gap, since a charge whose orbital lies in the bands of 4H-SiC can't be kept on it here.", "With the passivant: In charge +2 it lies 0.2 Å into the amorphous Al₂O₃ from interface 2, the C face, (000-1), of 4H-SiC under Al₂O₃.", "With the passivant: In charge +1 it lies 0.2 Å into the amorphous Al₂O₃ from interface 2, the C face, (000-1), of 4H-SiC under Al₂O₃.", "With the passivant: In charge 0 it lies 0.0 Å into the amorphous Al₂O₃ from interface 2, the C face, (000-1), of 4H-SiC under Al₂O₃."], "conventions": "Edges, levels and orbitals count from each functional's own valence edge of 4H-SiC, where that layer comes nearest to the bare defect. A built-in field makes that edge vary with depth, which moves any energy that changes the charge. A binding energy is what it takes to remove the passivant, and a reaction energy is negative where passivation gives energy off. An energy at an edge or at mid-gap has the Fermi level there in 4H-SiC, and each defect in its lowest held charge. Atoms keep their numbers in the clean stack, added ones follow those, and z runs across the layers. Each near atom is at its periodic image nearest the defect, so a bond may cross the cell's edge. An IAO charge is an atom's charge in our DFT code's intrinsic atomic orbitals.", "band_edges_eV": {"HSE06": {"4H-SiC": {"valence": 0.0, "conduction": 3.13}, "amorphous Al₂O₃": {"valence": -2.47, "conduction": 2.97}}, "HISS": {"4H-SiC": {"valence": 0.0, "conduction": 3.67}, "amorphous Al₂O₃": {"valence": -2.8, "conduction": 3.71}}, "TASK": {"4H-SiC": {"valence": 0.0, "conduction": 2.96}, "amorphous Al₂O₃": {"valence": -2.29, "conduction": 3.83}}, "r²SCAN": {"4H-SiC": {"valence": 0.0, "conduction": 2.6}, "amorphous Al₂O₃": {"valence": -2.04, "conduction": 2.34}}, "G₀W₀ from HSE06, in the bulk crystal, on HSE06's scale, with no like correction to the defect's levels": {"known_error": "G₀W₀'s edges aren't shown to be better than the hybrids'. It has no vertex terms or vibrations, its gap of Si is 1.41 eV, or 26% over the 1.12 measured at room temperature, and a start from r²SCAN made seven crystals' gaps 6 to 15% narrower.", "4H-SiC": {"valence": -0.68, "conduction": 3.01}}}, "binding_energy_eV": {"against a free OH radical": {"with both in charge +1": {"HSE06": 2.97, "HISS": 2.94}, "with both in charge 0": {"HSE06": 2.75, "HISS": 2.81, "r²SCAN": 2.62}, "at the valence edge": {"HSE06": 2.85, "HISS": 2.87, "r²SCAN": 2.62}, "at mid-gap": {"HSE06": 2.44, "HISS": 2.68, "r²SCAN": 2.25}, "at the conduction edge": {"HSE06": 0.88, "HISS": 0.84, "r²SCAN": 0.95}}}, "reaction_energy_at_mid-gap_eV": {"exchanging atoms with O₂ molecules and H₂ molecules": {"HSE06": -2.05, "HISS": -2.45, "r²SCAN": -1.8}, "from H₂O, giving off 1/2 H₂": {"HSE06": 0.56, "HISS": 0.31, "r²SCAN": 0.68}}, "effect on the gap of 4H-SiC": {"bare, it has a deep level in the gap; with the passivant, it has a deep level in the gap, with a charge that has rebonded": ["HSE06", "HISS", "TASK"], "bare, it has a deep level in the gap; with the passivant, it is neutral across the gap": ["r²SCAN"]}, "lowest_held_charges_as_the_Fermi_level_rises_through_that_gap": {"bare": {"HSE06": ["0", "−1"], "HISS": ["0", "−1"], "TASK": ["0", "−1"], "r²SCAN": ["0", "−1"]}, "passivated": {"HSE06": ["+1", "0"], "HISS": ["+1", "0"], "TASK": ["+1", "0"], "r²SCAN": ["0"]}}, "charge_transition_levels_eV": {"bare": {"+1/0": {"HSE06": -0.11, "HISS": -0.06, "TASK": -0.37}, "0/−1": {"HSE06": 1.27, "HISS": 1.71, "TASK": 0.77, "r²SCAN": 0.94}}, "passivated": {"+2/+1": {"HSE06": -0.24, "HISS": -0.2, "TASK": -0.4}, "+1/0": {"HSE06": 0.11, "HISS": 0.07, "TASK": 0.22, "r²SCAN": -0.02}}}, "agreement_of_the_functionals": {"spread_of_the_binding_energy_at_mid-gap": "0.43 eV, or 18% of HSE06's binding energy", "all_give_the_reaction_with_the_elements_one_sign": true}, "bare_at_mid-gap_in_HSE06": [{"charge": "−1", "net_spin_moment_mu_B": 0, "atoms": [{"atom": "C14", "bonds_angstrom": {"Si28": 1.824, "Si26": 1.85, "Si29": 1.853, "Al261": 2.332}, "bond_angles_degrees": [72.5, 107.5, 108.7, 108.9, 114.3, 134.2], "iao_charge": -1.11, "iao_charge_in_the_clean_stack": -0.97}], "new_bonds_angstrom": {"C14–Al261": 2.33, "O256–Al261": 2.27}, "largest_move_of_a_host_atom_angstrom": {"within 5 Å": 0.64, "beyond": 0.22}, "localised_orbitals": [{"eV": 0.4, "spin": "both", "filling": 1.0, "share_on_the_near_atoms": 0.59, "largest_shares": {"C14": 0.23, "C3": 0.05, "O168": 0.04}}], "included_correction_for_periodic_images_eV": 0.11}], "passivated_in_HSE06": [{"charge": "+2", "net_spin_moment_mu_B": 0, "atoms": [{"atom": "O286", "bonds_angstrom": {"C14": 1.342, "Al261": 1.872}, "bond_angles_degrees": [121.1], "iao_charge": -0.5}, {"atom": "H287", "bonds_angstrom": {"O256": 0.998}, "iao_charge": 0.36}, {"atom": "C14", "bonds_angstrom": {"O286": 1.342, "Si29": 1.904, "Si28": 1.951, "Si26": 2.053}, "bond_angles_degrees": [101.0, 102.6, 110.3, 110.4, 114.3, 117.1], "iao_charge": -0.38, "iao_charge_in_the_clean_stack": -0.97}, {"atom": "Al193", "bonds_angstrom": {"O190": 1.749, "O180": 1.75, "O240": 1.77, "O266": 1.839}, "bond_angles_degrees": [88.6, 99.0, 100.9, 106.0, 109.8, 144.7], "iao_charge": 1.36, "iao_charge_in_the_clean_stack": 1.32}, {"atom": "O256", "bonds_angstrom": {"H287": 0.998, "Al176": 1.89, "Al249": 1.957}, "bond_angles_degrees": [90.7, 103.3, 147.0], "iao_charge": -0.8, "iao_charge_in_the_clean_stack": -0.88}], "new_bonds_angstrom": {"C14–O286": 1.34, "O166–Al249": 2.05, "O170–Al244": 2.24, "Al176–O282": 2.24, "O256–H287": 1.0, "Al261–O286": 1.87}, "broken_bonds_angstrom": {"Al193–O256": 3.01}, "largest_move_of_a_host_atom_angstrom": {"within 5 Å": 0.75, "beyond": 0.43}, "localised_orbitals": [{"eV": 0.07, "spin": "both", "filling": 0.0, "share_on_the_near_atoms": 0.66, "largest_shares": {"C3": 0.15, "C14": 0.15, "O168": 0.11, "O286": 0.1}}], "included_correction_for_periodic_images_eV": 0.39}, {"charge": "+1", "net_spin_moment_mu_B": 1, "atoms": [{"atom": "O286", "bonds_angstrom": {"C14": 1.385, "Al261": 1.853}, "bond_angles_degrees": [120.1], "iao_charge": -0.56}, {"atom": "H287", "bonds_angstrom": {"O256": 1.012}, "iao_charge": 0.36}, {"atom": "C14", "bonds_angstrom": {"O286": 1.385, "Si29": 1.899, "Si28": 1.916, "Si26": 1.963}, "bond_angles_degrees": [99.4, 106.5, 111.3, 111.7, 112.0, 115.0], "iao_charge": -0.47, "iao_charge_in_the_clean_stack": -0.97}, {"atom": "Al193", "bonds_angstrom": {"O190": 1.75, "O180": 1.762, "O240": 1.778, "O266": 1.833}, "bond_angles_degrees": [87.8, 98.3, 100.4, 105.0, 111.7, 144.2], "iao_charge": 1.36, "iao_charge_in_the_clean_stack": 1.32}, {"atom": "O256", "bonds_angstrom": {"H287": 1.012, "Al176": 1.901, "Al249": 1.946}, "bond_angles_degrees": [90.4, 102.3, 145.8], "iao_charge": -0.8, "iao_charge_in_the_clean_stack": -0.88}], "new_bonds_angstrom": {"C14–O286": 1.39, "O166–Al249": 2.07, "O170–Al244": 2.2, "Al176–O282": 2.24, "O256–H287": 1.01, "Al261–O286": 1.85}, "broken_bonds_angstrom": {"Al193–O256": 2.98}, "largest_move_of_a_host_atom_angstrom": {"within 5 Å": 0.77, "beyond": 0.46}, "hirshfeld_spins": {"C14": 0.15, "O168": 0.15, "O286": 0.14, "C3": 0.14}, "hyperfine_couplings_MHz": [{"atom": "O168", "isotope": "O-17", "isotropic": -18.2, "principal_values": [-75.2, 9.9, 10.7]}, {"atom": "O286", "isotope": "O-17", "isotropic": -15.6, "principal_values": [-69.3, 10.9, 11.7]}, {"atom": "C14", "isotope": "C-13", "isotropic": 10.1, "principal_values": [-11.4, -10.9, 52.5]}, {"atom": "Si28", "isotope": "Si-29", "isotropic": 35.7, "principal_values": [15.5, 44.2, 47.5]}], "localised_orbitals": [{"eV": 0.57, "spin": "down", "filling": 0.0, "share_on_the_near_atoms": 0.7, "largest_shares": {"C14": 0.15, "C3": 0.13, "O168": 0.13, "O286": 0.12}}], "included_correction_for_periodic_images_eV": 0.1}, {"charge": "0", "net_spin_moment_mu_B": 0, "atoms": [{"atom": "O286", "bonds_angstrom": {"H287": 0.985, "C14": 1.467, "Al261": 1.992}, "bond_angles_degrees": [108.3, 113.3, 123.0], "iao_charge": -0.5}, {"atom": "H287", "bonds_angstrom": {"O286": 0.985}, "iao_charge": 0.37}, {"atom": "C14", "bonds_angstrom": {"O286": 1.467, "Si28": 1.878, "Si29": 1.886, "Si26": 1.899}, "bond_angles_degrees": [99.8, 106.1, 111.2, 111.6, 112.1, 115.0], "iao_charge": -0.6, "iao_charge_in_the_clean_stack": -0.97}, {"atom": "O154", "bonds_angstrom": {"Si139": 1.633, "Al221": 1.798}, "bond_angles_degrees": [130.3], "iao_charge": -0.88, "iao_charge_in_the_clean_stack": -0.85}, {"atom": "Al274", "bonds_angstrom": {"O199": 1.81, "O189": 1.832, "O257": 1.845, "O153": 1.858}, "bond_angles_degrees": [81.5, 94.5, 102.3, 105.4, 108.0, 148.1], "iao_charge": 1.37, "iao_charge_in_the_clean_stack": 1.34}, {"atom": "O159", "bonds_angstrom": {"Si144": 1.622, "Al197": 1.783}, "bond_angles_degrees": [128.4], "iao_charge": -0.9, "iao_charge_in_the_clean_stack": -0.86}, {"atom": "Al221", "bonds_angstrom": {"O154": 1.798, "O223": 1.831, "O238": 1.907, "O199": 2.005, "O155": 2.005}, "iao_charge": 1.31, "iao_charge_in_the_clean_stack": 1.28}, {"atom": "O178", "bonds_angstrom": {"Al207": 1.762, "Al249": 1.851, "Al251": 1.93}, "bond_angles_degrees": [91.7, 112.2, 147.2], "iao_charge": -0.88, "iao_charge_in_the_clean_stack": -0.9}], "new_bonds_angstrom": {"C14–O286": 1.47, "O156–Al248": 2.06, "O170–Al244": 2.15, "O178–Al251": 1.93, "Al183–O256": 1.94, "Al186–O272": 2.15, "Al197–O278": 2.11, "Al261–O286": 1.99, "O286–H287": 0.99}, "broken_bonds_angstrom": {"O154–Al274": 2.45, "O159–Al221": 2.8, "O178–Al183": 2.49, "Al193–O256": 3.07, "Al197–O238": 2.48}, "largest_move_of_a_host_atom_angstrom": {"within 5 Å": 0.78, "beyond": 0.48}, "included_correction_for_periodic_images_eV": 0.0, "near_atoms_angstrom": {"O286": [0.33, -0.17, -0.32], "H287": [-0.4, 0.28, -0.8], "C14": [0.06, -0.11, 1.12], "Si29": [0.51, 1.64, 1.66], "Al261": [1.07, -1.93, -0.91], "Si26": [-1.71, -0.65, 1.53], "O190": [-1.46, 0.78, -1.89], "Si28": [1.32, -1.36, 1.74], "O173": [-0.35, 2.61, -0.5], "O266": [-0.55, -1.9, -1.9], "Al249": [1.46, 2.21, -1.13], "O168": [2.73, -1.06, -0.44], "Al193": [-0.71, -0.44, -2.96], "O256": [1.97, 0.88, -2.23], "Al246": [-2.95, 0.24, -1.07], "C13": [0.88, -2.95, 0.83], "C3": [2.97, -0.83, 0.98], "Al224": [-1.25, 2.65, -2.18], "C41": [-1.69, -0.61, 3.42], "C44": [0.46, 1.62, 3.5], "C43": [1.31, -1.34, 3.55], "O178": [2.63, 3.4, -1.93], "Al251": [1.23, 4.72, -2.12], "Al207": [4.31, 3.07, -1.51], "O223": [1.7, 2.14, -8.83], "O189": [2.67, -2.11, -8.61], "O199": [4.15, 0.42, -8.9], "O238": [3.99, 3.41, -9.01], "Al274": [3.96, -1.25, -9.58], "Al221": [3.2, 1.9, -9.86], "O257": [5.35, -2.23, -8.87], "O154": [3.18, 0.55, -11.05], "O155": [2.25, 3.25, -10.99], "O153": [4.22, -2.41, -11.01], "Si139": [3.41, 0.86, 11.59], "Al197": [-5.27, 4.6, -10.17], "O159": [-5.67, 3.1, -11.05], "Si144": [-5.51, 3.13, 11.62]}}], "hydrogen's_vibrations_in_r²SCAN": {"charge": "0", "stretches_with_only_that_bond's_atoms_moving_per_cm": [{"bond": "O286–H287", "length_angstrom": 0.989, "with_H": {"harmonic": 3139, "anharmonic_fundamental": 2771}, "with_D": {"harmonic": 2285, "anharmonic_fundamental": 2094}}]}, "higher_forms_with_the_passivant": {"charge +1": {"r²SCAN": [{"eV_higher": 0.11, "net_spin_moment_mu_B": 1, "new_bonds_angstrom": {"C14–O286": 1.37, "O166–Al249": 1.91, "O256–H287": 1.0, "Al261–O286": 1.93}, "broken_bonds_angstrom": {"Al249–O256": 2.83}}]}, "charge 0": {"HSE06": [{"eV_higher": 0.09, "net_spin_moment_mu_B": 0, "new_bonds_angstrom": {"C14–O286": 1.48, "O166–Al249": 2.22, "O170–Al244": 2.16, "O178–Al251": 2.13, "Al183–O256": 2.06, "Al261–O286": 1.94, "O286–H287": 0.98}, "broken_bonds_angstrom": {"O159–Al221": 2.53, "Al193–O256": 2.99}}, {"eV_higher": 0.15, "net_spin_moment_mu_B": 0, "new_bonds_angstrom": {"C14–O286": 1.45, "O166–Al249": 2.09, "O170–Al244": 2.17, "Al176–O282": 2.26, "O178–Al251": 2.29, "O256–H287": 1.05, "Al261–O286": 1.83, "O286–H287": 1.38}, "broken_bonds_angstrom": {"Al193–O256": 2.95}}], "r²SCAN": [{"eV_higher": 0.04, "net_spin_moment_mu_B": 0, "new_bonds_angstrom": {"C14–O286": 1.5, "O166–Al249": 2.19, "O170–Al244": 2.16, "O178–Al251": 2.13, "Al183–O256": 2.08, "Al261–O286": 1.94, "O286–H287": 0.99}, "broken_bonds_angstrom": {"Al193–O256": 2.98}}, {"eV_higher": 0.08, "net_spin_moment_mu_B": 0, "new_bonds_angstrom": {"C14–O286": 1.48, "O166–Al249": 2.07, "O168–Al214": 2.01, "O170–Al244": 2.17, "Al176–O282": 2.2, "Al186–O272": 2.24, "O256–H287": 1.04, "Al261–O286": 1.81, "O286–H287": 1.36}, "broken_bonds_angstrom": {"O168–Al261": 3.0, "Al188–O219": 2.42, "Al193–O256": 3.04}}, {"eV_higher": 0.28, "net_spin_moment_mu_B": 0, "new_bonds_angstrom": {"C14–O286": 1.45, "Al261–O286": 1.96, "O286–H287": 1.03}}]}}, "charges_tried_and_not_held_with_the_passivant": {"r²SCAN": {"+2": "a hole lay in the stack's own filled states, wholly or in part"}}, "run_times": ["r²SCAN relaxation in our DFT code, 7 runs (284 to 285 atoms): 49 to 166 s each on 16 vCPUs (AMD EPYC, Intel Xeon).", "search of the defect's forms with the learned potential PET-MAD, 3 runs (284 to 286 atoms): 464 to 1,243 s each on 16 vCPUs (AMD EPYC, Intel Xeon).", "r²SCAN single point with a search for lower states in our DFT code, 4 runs (284 to 285 atoms): 80 to 241 s each on 16 vCPUs (AMD EPYC, Intel Xeon).", "r²SCAN rough single points on the proposed forms in our DFT code, 9 runs (284 to 286 atoms): 26 to 163 s each on 16 vCPUs (AMD EPYC, Intel Xeon).", "HSE06 relaxation in our DFT code, 4 runs (284 to 285 atoms): 221 to 418 s each on 16 vCPUs (AMD EPYC, Intel Xeon).", "HSE06 single point with a search for lower states in our DFT code, 4 runs (284 to 285 atoms): 27 to 33 s each on one H200.", "HISS single point with a search for lower states in our DFT code, 4 runs (284 to 285 atoms): 41 to 77 s each on one H200.", "TASK single point with a search for lower states in our DFT code, 4 runs (284 to 285 atoms): 85 to 245 s each on 16 vCPUs (AMD EPYC, Intel Xeon).", "r²SCAN relaxation in our DFT code, 22 runs (285 to 286 atoms): 11 to 31 s each on one H100.", "relaxations with a learned potential, and not DFT, 6 runs (286 atoms): 6 to 27 s each on one shared H100.", "r²SCAN single point with a search for lower states in our DFT code, 7 runs (286 atoms): 12 to 32 s each on one H100.", "HSE06 relaxation in our DFT code, 6 runs (286 atoms): 19 to 31 s each on one H100.", "HSE06 single point with a search for lower states in our DFT code, 3 runs (286 atoms): 30 to 42 s each on one H100.", "HISS single point with a search for lower states in our DFT code, 3 runs (286 atoms): 51 to 148 s each on one H100.", "TASK single point with a search for lower states in our DFT code, 3 runs (286 atoms): 11 to 15 s each on one H100.", "r²SCAN displacements of hydrogen in our DFT code (286 atoms): 255 s on 16 vCPUs (Intel Xeon)."]}